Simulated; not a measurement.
{"formula": "AgIn(SO4)2", "space_group": "R-3", "property": "Bader charges", "method": {"name": "r²SCAN, with Bader's analysis of the density", "program": "our DFT code", "known_error": "In our tests on over 100 crystals, our DFT code's and VASP's mean charges of an element differed by 0.01 e in the median, and by about 0.3 e at most, in perchlorates, where our DFT code's match a calculation with all the electrons."}, "notes": ["A Bader charge is not an oxidation state: in a salt it's usually smaller, and in an alloy it also counts how the atoms share the space.", "Our own script averages the atoms' charges, and gives any maximum of the density on a bond between two like atoms of a non-metal or metalloid to those atoms.", "The remaining notes are on the crystal's structure and ground state.", "r²SCAN puts Cu's and Ag's filled d levels too high, so such a compound's gap is typically 0.8 to 1.5 eV too narrow, and can close."], "values": {"mean_charges_e": {"Ag": 0.81, "In": 2.16, "S": 4.08, "O": -1.39}, "mean_basin_volumes_Å3": {"Ag": 19.4, "In": 11.2, "S": 3.4, "O": 13.8}}, "structure": {"cell": {"a": 4.848, "c": 21.755}, "sites": [["Ag", "3a", 0, 0, 0], ["In", "3b", 0, 0, 0.5], ["S", "6c", 0, 0, 0.2496], ["O", "6c", 0, 0, 0.3162], ["O", "18f", 0.0045, 0.291, 0.2258]], "relaxed_in": "r²SCAN", "starting_structure": "a calculated one from the Alexandria database"}, "ground_state": {"method": "r²SCAN", "program": "our DFT code", "energy_above_hull_meV_per_atom": 14, "magnetic_order": "none"}, "run_times": {"this_property": ["Our DFT code, r²SCAN single point with Bader charges (12 atoms, 256 k-points): 11 s on 4 vCPUs (AMD EPYC)."]}}